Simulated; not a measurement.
{"material": "rutile TiO₂ with 4 Ce for Ti in 8 formula units, with its cations in a quasi-random order, stress-free", "wanted": "its energy against competing phases", "series": ["rutile TiO₂ with 4 M for Ti in 8 formula units, with its cations in a quasi-random order, stress-free: M changes", "rutile TiO₂ with n times 1 Ce for Ti, with its cations in a quasi-random order, stress-free: the share changes"], "method": "Plane-wave PAW DFT in VASP 6.6.1 (a patched build, r10 and r13), at 0 K and without spin, in a neutral periodic cell, Ti₄Ce₄O₁₆. It has a cutoff of 600 eV, mostly the GW potentials, a correction for Pulay stress, and 16 k-points, moved a quarter of a step off Γ. Its cations' order is the one in that cell whose pair correlations are nearest to a random alloy's. The learned potential PET-MAD searched for distortions from 34 shaken starts, and PBEsol relaxed its lowest minimum. As the cell repeats, its added Ce atoms form an endless network of sites under 4.7 Å apart. Each functional relaxed the atoms and the lattice itself, and went on downhill wherever a vibration at Γ was unstable, alone or with a strain, whose stiffness was taken from the learned potential. So only distortions with this cell's period were tried. Each other phase has its own search and relaxations, in a cell and on a k-mesh of its own. The α-PbO₂-type and brookite cells had no test of their vibrations in DFT. Since the functionals then had different forms of the anatase cell, r²SCAN+rVV10, PBEsol and the LDA each relaxed another functional's form too. Each functional's values are for the lowest minimum of this phase that it reached, to within 0.5 meV per formula unit, and any force constants that it takes from PBEsol are for PBEsol's own relaxation of that form or of its start. HSE06's energies are for the r²SCAN+rVV10 structures, as PBEsol's on a fine k-mesh plus the hybrid's change from it on a coarse one. For the anatase cell it has the lower of two: on the form that r²SCAN+rVV10 kept, and on that functional's relaxation of the one that PBEsol had chosen.", "definitions": "A formula unit is that of the undoped host, TiO₂, with its share of any added or missing atoms. Energies have no zero-point or thermal part, and no surfaces. A cell's framework is the bonds of the cations on Ti's sites, up to 1.3 times each one's mean length. The cell counts as its phase while it keeps most of the ideal framework's bonds, gains few others, and keeps roughly its shape, so it may be tilted, distorted, or rebuilt around a dopant. Coordinations are Hoppe's effective ones.", "known_errors": ["Against measurements, where the first method is judged by marks that were set beforehand.", "The enthalpy from undoped rutile to anatase, brookite and α-PbO₂-type TiO₂, in r²SCAN+rVV10, PBEsol, the LDA and HSE06: 3 changes are off by 169%, 287%, 240% and 305% of their mean size (mark 50%); the sign is right in 0, 0, 0 and 0 of 3 (mark 100%). That misses.", "Every method here puts undoped anatase, brookite and α-PbO₂-type TiO₂ below rutile, though all three are measured to lie above it.", "In four cases, finer k-meshes moved these energies by up to 1.5 meV per formula unit (6% of that difference), and HSE06's by up to 4 meV (1% of that one).", "A doped cell is one arrangement, and not an average over them. So the arrangement, and the cell's shape, can decide the sign of a change, and of a trend with the share.", "The learned potential slightly favours polar forms. Of the first 135 cells that were searched again from another seed, two ended lower, by 1 and 4 meV per formula unit. "], "doubts": ["Some of these results are doubtful; see the notes after them."], "the anatase phase's energy over the rutile one's, in meV per formula unit": {"r²SCAN+rVV10": -133.4, "PBEsol": -141.6, "LDA": -137.9, "HSE06": -173.8, "methods_agree_on_the_sign": "yes"}, "the α-PbO₂-type phase's energy over the rutile one's, in meV per formula unit": {"r²SCAN+rVV10": -161.3, "PBEsol": -135.5, "LDA": -167.1, "HSE06": -129.3, "methods_agree_on_the_sign": "yes"}, "the brookite phase's energy over the rutile one's, in meV per formula unit": {"r²SCAN+rVV10": -93.5, "PBEsol": -99.9, "LDA": -100.0, "HSE06": -115.1, "methods_agree_on_the_sign": "yes"}, "changes": {"from": "rutile TiO₂, stress-free", "the anatase phase's energy over the rutile one's, in meV per formula unit": {"r²SCAN+rVV10": -129.1, "PBEsol": -78.8, "LDA": -103.3, "HSE06": -82.5, "methods_agree_on_the_sign": "yes"}, "the α-PbO₂-type phase's energy over the rutile one's, in meV per formula unit": {"r²SCAN+rVV10": -134.7, "PBEsol": -113.1, "LDA": -138.6, "HSE06": -123.1, "methods_agree_on_the_sign": "yes"}, "the brookite phase's energy over the rutile one's, in meV per formula unit": {"r²SCAN+rVV10": -77.8, "PBEsol": -58.6, "LDA": -68.6, "HSE06": -74.3, "methods_agree_on_the_sign": "yes"}}, "each_phase_in_r²SCAN+rVV10": {"rutile": {"space_group": "P1", "a_b_c_A": [4.814, 4.832, 3.345], "volume_per_formula_unit_A3": 38.67, "mean_bond_A_and_coordination": {"Ti": [1.904, 4.8], "Ce": [2.273, 6.2]}, "framework's_bonds": {"ideal": 48, "lost": 3, "new": 4}, "largest_shift_from_an_ideal_site_A": 0.92, "HSE06_gap_eV": 3.28}, "anatase": {"space_group": "P2_1", "a_b_c_A": [3.769, 3.769, 11.595], "volume_per_formula_unit_A3": 39.38, "mean_bond_A_and_coordination": {"Ce": [2.259, 6.3], "Ti": [1.933, 5.4]}, "framework's_bonds": {"ideal": 48, "lost": 4, "new": 4}, "largest_shift_from_an_ideal_site_A": 1.31, "HSE06_gap_eV": 3.5}, "α-PbO₂-type": {"space_group": "P1", "a_b_c_A": [5.058, 5.556, 5.247], "volume_per_formula_unit_A3": 36.74, "mean_bond_A_and_coordination": {"Ti": [1.941, 5.1], "Ce": [2.276, 6.5]}, "framework's_bonds": {"ideal": 48, "lost": 1, "new": 6}, "largest_shift_from_an_ideal_site_A": 0.64, "HSE06_gap_eV": 3.36}, "brookite": {"space_group": "P1", "a_b_c_A": [10.275, 5.653, 5.386], "volume_per_formula_unit_A3": 38.98, "mean_bond_A_and_coordination": {"Ce": [2.251, 6.0], "Ti": [1.932, 5.2]}, "framework's_bonds": {"ideal": 48, "lost": 1, "new": 4}, "largest_shift_from_an_ideal_site_A": 0.98, "HSE06_gap_eV": 3.47}}, "notes_on_the_results": {"doubts": ["The rutile cell is partly rebuilt, since its framework has 4 bonds that the ideal phase lacks.", "The anatase cell may be better seen as another phase, since in r²SCAN+rVV10 2 of its Ti's octahedra have twisted into trigonal prisms.", "The anatase cell is partly rebuilt, since its framework has 4 bonds that the ideal phase lacks.", "The anatase cell is at the edge of what counts as that phase, since in r²SCAN+rVV10, PBEsol and the LDA its bonds or its shape have changed by more than the search itself allowed.", "From one start PBEsol relaxed the α-PbO₂-type cell into another structure, 28 meV per formula unit lower.", "The α-PbO₂-type cell is partly rebuilt, since its framework has 6 bonds that the ideal phase lacks.", "The brookite cell is partly rebuilt, since its framework has 4 bonds that the ideal phase lacks."]}, "run_times": ["a search with the learned potential PET-MAD, 4 runs (24 atoms): 81 to 193 s each on 16 vCPUs (AMD EPYC).", "PBEsol relaxation in VASP, 17 runs (24 atoms): 218 to 1,267 s each on 16 vCPUs (AMD EPYC, Intel Xeon).", "PBEsol forces on displaced atoms in VASP, 18 runs (24 atoms): 1,317 to 4,258 s each on 16 vCPUs (AMD EPYC, Intel Xeon).", "r²SCAN+rVV10 relaxation in VASP, 13 runs (24 atoms): 669 to 2,412 s each on 16 vCPUs (AMD EPYC, Intel Xeon).", "PBEsol permittivity and Born charges by perturbation theory in VASP, 4 runs (24 atoms): 693 to 1,768 s each on 16 vCPUs (AMD EPYC, Intel Xeon).", "r²SCAN+rVV10 forces on displaced atoms in VASP, 22 runs (24 atoms): 1,078 to 2,777 s each on 16 vCPUs (AMD EPYC, Intel Xeon).", "LDA relaxation in VASP, 9 runs (24 atoms): 237 to 1,301 s each on 16 vCPUs (AMD EPYC, Intel Xeon).", "LDA forces on displaced atoms in VASP, 13 runs (24 atoms): 276 to 2,265 s each on 16 vCPUs (AMD EPYC, Intel Xeon).", "r²SCAN+rVV10 relaxation under constant forces in VASP, 2 runs (24 atoms): 2,302 to 2,797 s each on 16 vCPUs (AMD EPYC).", "r²SCAN+rVV10 levels on a fine mesh in VASP (24 atoms): 1,658 s on 16 vCPUs (AMD EPYC).", "PBEsol relaxation under constant forces in VASP, 2 runs (24 atoms): 589 to 694 s each on 16 vCPUs (AMD EPYC, Intel Xeon).", "PBEsol levels on a fine mesh in VASP, 6 runs (24 atoms): 616 to 2,369 s each on 16 vCPUs (AMD EPYC).", "LDA permittivity and Born charges by perturbation theory in VASP (24 atoms): 2,914 s on 16 vCPUs (AMD EPYC).", "LDA relaxation under constant forces in VASP, 2 runs (24 atoms): 668 to 671 s each on 16 vCPUs (AMD EPYC, Intel Xeon).", "LDA levels on a fine mesh in VASP (24 atoms): 1,126 s on 16 vCPUs (AMD EPYC).", "HSE06 single point in VASP, 5 runs (24 atoms): 889 to 1,301 s each on 32 vCPUs (AMD EPYC).", "dielectric-dependent hybrid single point in VASP (24 atoms): 1,017 s on 32 vCPUs (AMD EPYC).", "a relaxation with the learned potential PET-MAD (24 atoms): 35 s on 8 vCPUs (AMD EPYC)."]}